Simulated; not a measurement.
{"formula": "LiEu2", "space_group": "I4/mmm", "property": "optical response and colour of a metal", "method": {"name": "r²SCAN", "program": "dft", "known_error": "In our tests on 21 metals, its reflectance near 633 nm missed the measured one by 4 percentage points in the median, but by 19 to 28 in copper, TiN and AuAl₂, and in an earlier test by 38 in VN."}, "notes": ["The spectrum is that of independent particles, without local fields or spin–orbit coupling. The free electrons' damping isn't calculated, but taken as 0.1 eV. The transitions between bands are smeared by 0.1 eV, and their lifetimes, which would smooth peaks and dips, are left out.", "A reflectance is a flat surface's at normal incidence, and the colour is that of its mirror reflection in daylight. They and ε are means over polarisations. The film is free-standing and has that mean ε, and the sunlight is AM1.5G. The sphere is far smaller than the wavelength, and a value for a range is a mean over photon energy.", "These are the figures of the magnetic order that is given, and can change much with that order. The plasma energy and colour can be far off if the moments are false. r²SCAN misplaces the f levels of Eu, so the transitions from or to them are unreliable.", "The lowest plasmon is taken as the first energy at which ε₁ rises through zero with an ε₂ under 2, or under 5 if that zero is sharp. The strongest peak of energy loss can lie far higher.", "The remaining notes are on the crystal's structure and ground state.", "r²SCAN puts Eu's filled 4f levels too high, which narrows the gap of a compound of divalent Eu or closes it, and its volume can be 5% too small.", "r²SCAN can choose the wrong magnetic order in a metal."], "structure": {"cell": {"a": 4.026, "c": 13.273}, "sites": [["Li", "2a", 0, 0, 0], ["Eu", "4e", 0, 0, 0.3428]], "relaxed_in": "r²SCAN", "starting_structure": "a calculated one from the Alexandria database"}, "values": {"unscreened_plasma_energy_of_free_electrons_eV": 1.94, "least_unscreened_plasma_energy_over_polarisations_eV": 0.9, "polarisation_of_plasmon_and_onset": "across c", "lowest_plasmon_eV": 5.5, "interband_onset_eV": null, "reflectance_percent": {"450 nm": 56, "550 nm": 57, "633 nm": 56, "650 nm": 55}, "permittivity_at_633_nm": {"ε1": -5.1, "ε2": 14}, "interband_ε2": {"0.5 eV": 30, "0.75 eV": 29, "1 eV": 24, "1.25 eV": 18, "1.5 eV": 20, "2 eV": 14, "3 eV": 4.5, "5 eV": 1.9}, "plasmonic_quality_−ε1/ε2_at_633_nm": 0.36, "colour_CIELAB": {"L*": 80, "a*": 0, "b*": 1, "C*": 1}, "sunlight_absorbed_by_an_opaque_piece_percent": 45, "daylight_through_a_10_nm_film_percent": 38, "width_of_hyperbolic_range_eV": 0.0, "absorption_of_a_small_sphere_in_water_um2_per_um3": {"400 to 700 nm": 36, "700 to 1350 nm": 7.6}, "mean_interband_ε2_from_800_to_2500_nm": 24}, "ground_state": {"method": "r²SCAN", "program": "dft", "energy_above_hull_meV_per_atom": 9, "magnetic_order": "antiferromagnetic"}, "notes_on_the_results": {"notes": ["The free electrons' plasma energy is 1.94 eV (2.3 across c and 0.9 along c). The plasmon is given for light polarised across c, where the crystal conducts best. That polarisation's ε₁ first rises through zero at 0.44 eV, but with an ε₂ of 35 that is too damped to count as a plasmon. The lowest zero that is sharp, or has little loss, is the plasmon at 5.50 eV. By axis, the lowest plasmons are: 5.50 eV (a zero at 0.44 eV is too damped) across c and 6.28 eV along c.", "For light polarised across c, the ε₂ of the transitions between bands is already over 1 at 0.3 eV, the lowest energy that is looked at, so no onset is given. A clear window, in which it stays under 1 just above the plasmon, is looked for only where the plasmon lies under 5 eV.", "At 633 nm, by axis, ε is −2.8 + 13i across c and −9.7 + 17i along c. Depending on the polarisation, it reflects 51% across c and 65% along c, a contrast of 13 points by the unrounded values.", "Between 0.5 and 5 eV, a small sphere of it in water absorbs with its most prominent peak at 3.32 eV, where its cross-section for each volume is 109 μm² per μm³ and ε is −2.8 + 2.8i for the polarisation that absorbs most. The sphere's plasmon needs ε₁ near −3.5 and a small ε₂.", "From 6.28 eV to 7.53 eV, ε₁ is negative for one polarisation and positive for another, and that is the widest of several such stretches. But to count as hyperbolic it has to be larger in size than ε₂ in both, and no such range is 0.05 eV wide. Within that stretch it comes nearest at 6.63 eV, where ε is −0.29 + 1.6i across c and 0.20 + 1.1i along c."]}, "run_times": {"this_property": ["r²SCAN single point with independent-particle optics (6 atoms, 432 k-points, 144 bands, k·p interpolation between the k-points, spin-polarised): 2.3 min on 4 vCPUs (Intel Xeon)."]}}